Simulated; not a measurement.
{"formula": "Sr4YbF10", "space_group": "I4/mmm", "property": "plasma frequency and Fermi velocity", "method": {"name": "r²SCAN", "program": "The DFT code and BoltzTraP2 26.3.1", "known_error": "In our tests on 28 metals, its plasma frequencies missed the measured ones by 13% in the median and were mostly too high, most of all in the magnets Fe and FeSn, at 1.7 and 2.6 times the measured."}, "notes": ["BoltzTraP2 interpolated the bands from 245 irreducible k-points. The sums over the Fermi surface are at 300 K, without spin–orbit coupling. The plasma frequency is Drude's, unscreened. All electrons are taken to have one mean free path λ, which isn't calculated. Correlations that make electrons heavier are left out.", "The remaining notes are on the crystal's structure and ground state.", "r²SCAN binds trivalent Yb too weakly, by about 0.6 eV for each Yb atom beyond its usual error, and divalent YbCl₂ by 0.4, in our tests against measurement."], "caution": "Some of these results are doubtful; see the notes after them.", "structure": {"cell": {"a": 4.056, "c": 28.747}, "sites": [["Sr", "4e", 0, 0, 0.1993], ["Sr", "4e", 0, 0, 0.4021], ["Yb", "2a", 0, 0, 0], ["F", "4d", 0, 0.5, 0.25], ["F", "8g", 0, 0.5, 0.0471], ["F", "8g", 0, 0.5, 0.1485]], "relaxed_in": "r²SCAN", "starting_structure": "a guess, made by putting other elements into another crystal's structure, and relaxing or resizing it with learned potentials"}, "values": {"plasma_frequency_eV": 0.6, "rms_fermi_velocity_1e5_m_per_s": 1.37, "resistivity_times_mean_free_path_1e-16_ohm_m2": 406, "lowest_plasma_frequency_eV": 0.52, "highest_plasma_frequency_eV": 0.63, "resistivity_times_mean_free_path_along_best_axis_1e-16_ohm_m2": 362, "resistivity_times_mean_free_path_along_worst_axis_1e-16_ohm_m2": 535}, "ground_state": {"method": "r²SCAN", "program": "dft", "energy_above_hull_meV_per_atom": 5, "magnetic_order": "none"}, "notes_on_the_results": {"notes": ["The plasma frequency is 0.63 eV in the ab plane and 0.52 along c, with a root mean square of 0.60. On their own k-mesh, these sums have 0.12 states per eV and atom at the Fermi level.", "The resistivity times λ is 362 × 10⁻¹⁶ Ω m² in the ab plane and 535 along c, with a harmonic mean of 406.", "r²SCAN puts ytterbium's filled 4f states too high, so the real crystal may be a semiconductor, with no Fermi surface.", "In this method it has few carriers, whose number rests on a slight overlap of the bands, so these figures are only rough.", "The remaining notes are on the crystal's structure and ground state.", "r²SCAN puts ytterbium's filled 4f states too high, which often closes a gap. In that functional the crystal's electrons nearly fill whole bands, so the real one may well be a semiconductor.", "Spin–orbit coupling takes the ground state's density of states at the Fermi level from 0.14 to 0.53 per eV per atom. So large a change may come from a sharp peak, and is then unreliable."]}, "run_times": {"this_property": ["r²SCAN single point with band energies, 5 runs (15 atoms, 200 k-points): from 14 s (bands at 45 k-points) to 52 s (bands at 320 k-points) on 16 vCPUs (Intel Xeon), summing to 2.2 min.", "BoltzTraP2, band interpolation and Boltzmann transport, 3 runs (15 atoms, 9 bands): from 3 s (245 irreducible k-points) to 4 s (106 irreducible k-points) on 4 vCPUs (AMD EPYC), summing to 11 s.", "Together these used 36 vCPU-minutes."]}}